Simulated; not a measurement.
{"formula": "NH4NaNi3(P2O7)2·2H2O", "space_group": "C2/c", "property": "band gap", "method": {"name": "HSE06, without phonons or spin–orbit coupling", "program": "dft", "known_error": "In our tests on 44 magnetic insulators of 3d metals, HSE06 missed the measured gap, mostly an edge of absorption, by 0.7 eV on average, and was usually too wide."}, "notes": ["Excitations within a partly filled d shell can absorb light far below this gap.", "Coordinates of k are in the reciprocal axes of the conventional cell.", "The remaining notes are on the crystal's structure and ground state.", "r²SCAN+U can choose the wrong magnetic order, or give one to a crystal that really has none."], "caution": "The crystal's structure or ground state is in some doubt; see the notes after the results.", "values": {"band_gap_eV": 5.8, "gap_type": "direct", "valence_top_at": "zone-boundary point k = (0.5, 0.5, −0.5)", "conduction_bottom_at": "zone-boundary point k = (0.5, 0.5, −0.5)", "least_direct_gap_eV": 5.8, "sizes_of_the_largest_moments_within_atomic_spheres_μB": {"Ni": 1.75}}, "structure": {"cell": {"a": 19.021, "b": 7.99, "c": 9.135, "beta": 108.12}, "sites": [["Na", "4e", 0, 0.5397, 0.25], ["Ni", "4c", 0.25, 0.25, 0], ["Ni", "8f", 0.1849, 0.3882, 0.4338], ["P", "8f", 0.1007, 0.3155, 0.0888], ["P", "8f", 0.1995, 0.047, 0.2429], ["O", "8f", 0.0253, 0.304, 0.9685], ["O", "8f", 0.1004, 0.4107, 0.232], ["O", "8f", 0.1147, 0.2553, 0.5185], ["O", "8f", 0.1194, 0.1215, 0.1421], ["O", "8f", 0.1608, 0.3761, 0.0223], ["O", "8f", 0.1827, 0.1221, 0.7979], ["O", "8f", 0.2301, 0.1734, 0.3714], ["O", "8f", 0.2447, 0.0438, 0.1314], ["N", "4e", 0, 0.957, 0.25], ["H", "8f", 0.015, 0.1204, 0.8462], ["H", "8f", 0.044, 0.0293, 0.2473], ["H", "8f", 0.0645, 0.2888, 0.5137], ["H", "8f", 0.1401, 0.225, 0.6268]], "relaxed_in": "r²SCAN+U (U = 2.4 eV on Ni)", "starting_structure": "a measured one from the Crystallography Open Database"}, "ground_state": {"method": "r²SCAN+U", "program": "dft", "energy_above_hull_meV_per_atom": 0, "band_gap_eV": 4.53, "magnetic_order": "antiferromagnetic", "kind_of_order_is_decided_in_this_method": false}, "notes_on_the_results": {"notes": ["The conduction bands are as low at the zone-boundary point k = (1, 0, −0.5), to within 0.01 eV.", "The remaining notes are on the crystal's structure and ground state.", "The magnetic order is undecided, since the lowest states are too close to rank with confidence.", "The gap depends on the order: in r²SCAN+U and on the same k-points, another state, with a net moment of 6.0 μB per formula unit, has a gap that is 0.06 eV narrower."]}, "run_times": {"this_property": ["HSE06 single point with band energies (66 atoms, 9 k-points, bands at 7 k-points, spin-polarised): 74 s on 32 vCPUs (AMD EPYC)."]}}